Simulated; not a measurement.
{"formula": "Ba2Mn3O8", "space_group": "C2/m", "property": "band gap", "method": {"name": "HSE06, without phonons or spin–orbit coupling", "program": "dft", "known_error": "In our tests on 44 magnetic insulators of 3d metals, HSE06 missed the measured gap, mostly an edge of absorption, by 0.7 eV on average, and was usually too wide."}, "notes": ["Whether the gap is direct is judged in the zone of the magnetic cell, which is twice as large as the crystal's primitive cell and folds its bands.", "Excitations within a partly filled d shell can absorb light far below this gap.", "The remaining notes are on the crystal's structure and ground state.", "r²SCAN+U can choose the wrong magnetic order, or give one to a crystal that really has none."], "structure": {"cell": {"a": 12.354, "b": 5.956, "c": 5.084, "beta": 109.05}, "sites": [["Ba", "4i", 0.2795, 0, 0.8229], ["Mn", "2a", 0, 0, 0], ["Mn", "4h", 0, 0.2563, 0.5], ["O", "4i", 0.0861, 0, 0.394], ["O", "4i", 0.4056, 0, 0.5196], ["O", "8j", 0.0851, 0.2185, 0.8796]], "relaxed_in": "r²SCAN+U (U = 1.7 eV on Mn)", "starting_structure": "a calculated one from the Open Quantum Materials Database"}, "values": {"band_gap_eV": 3.08, "gap_type": "indirect", "least_direct_gap_eV": 3.16, "sizes_of_the_largest_moments_within_atomic_spheres_μB": {"Mn": 2.65}}, "ground_state": {"method": "r²SCAN+U", "program": "dft", "energy_above_hull_meV_per_atom": 70, "band_gap_eV": 1.86, "magnetic_order": "antiferromagnetic"}, "run_times": {"this_property": ["HSE06 single point with band energies (26 atoms, 24 k-points, bands at 7 k-points, spin-polarised): 57 s on 16 vCPUs (AMD EPYC)."]}}